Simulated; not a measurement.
{"material": "amorphous Hf₀.₇Si₀.₃O₂ on InGaAs₂", "family": "amorphous insulators on silicon, germanium and other cubic channels", "design": {"channel": "InGaAs2", "host": "Hf", "guest": "Si", "share": 0.3, "nitrogen": 0}, "what": "one periodic stack of amorphous Hf₀.₇Si₀.₃O₂ and InGaAs₂(001), with two interfaces", "formula": "Ga24Hf33In24As40O106Si14", "method": "A stack is periodic, with two abrupt interfaces on InGaAs₂(001), and has no native oxide, interlayer, hydrogen or fixed charge. Both of the channel's faces end in Ga and In. The insulator has just enough extra anions to take the electrons of the faces' cut bonds. The channel is an unstrained, ordered cell of eight atoms, and not a random alloy. The insulator was melted and quenched between the faces by the learned potential PET-MAD, with every mass set to 25 u, under restraints that keep the channel whole, its back bonds free of anions, the anions apart and the film unpolarised. Then r²SCAN relaxed it for up to about eight steps at one k-point, with the channel's inner planes held, and lined up the two sides by the potentials at their atoms. The insulator's edges are medians over 6 cells of the glass alone, which PET-MAD quenched and r²SCAN relaxed. They are from PBE0 with 1/ε∞ of exact exchange, in one snapshot of PET-MAD's zero-point and 300 K vibrations. The channel's edges are HSE06's at r²SCAN's lattice, with the valence edge raised as spin–orbit coupling raises r²SCAN's. The code is our DFT code, but for the channel's lattice and spin–orbit shift and the glass's ε∞, which are VASP's.", "check_against_measurements": {"summary": "This method failed its check, against internal photoemission from one group on 12 channels and photoemission from seven groups on silicon. Between channels, a change in the insulator's conduction edge over the channel's valence edge was 0.68 eV off (root mean square), where 0.5 was allowed and predicting no change gives 0.70. A change of insulator was 0.69 eV off for electrons, against 0.64, and 0.87 for holes, against 0.92. Without silica, both were about twice as far off as predicting no change. Against internal photoemission, the conduction edges of insulators other than silica lay 0.5 eV too low on silicon, on average, and 0.5 eV too high on germanium. Barriers for holes were 0.7 eV too high on average, and Al₂O₃'s and HfO₂'s on silicon 0.9 to 2.3 eV too high. Nine of the alloy channels weren't compared, SiGe among them. The channel's gap, which the barrier for electrons subtracts, is unchecked, as are the density, the permittivity and the bonds.", "properties": {}}, "caveats": ["The potential feels no long-range field, and it sets where the ions near the interface end up, and so the interface's dipole. Melting eight pairs again in r²SCAN moved their mean barriers by up to 0.7 eV, and the standard errors leave that out.", "A stack has a gap if r²SCAN gives it over 0.3 eV at its one k-point. The others are averaged in, and the mean is unsound if they are the majority.", "By our own rule, a cell is partly crystallised if its cations' strongest Bragg peak is over half a perfect crystal's. Glassy ones have 0.15 to 0.4 of it, and some lie between.", "The hybrid's gaps of these glasses can miss those of real films by about 2 eV either way. Silica's is 9.9 eV against a measured 8.9 (Afanas'ev and Stesmans, 2000)."], "against_photoemission": "This very pair wasn't compared. In the check's HfO₂ on InGaAs₂, the insulator's conduction edge over the channel's valence edge is within 0.1 eV of one group's measured value, and the barrier for holes is 0.55 eV above what follows from that group's gap of the insulator. This design may miss by another amount.", "this_stack": {"electron_barrier_ev": 3.192, "hole_barrier_ev": 3.189, "r2scan_gap_at_one_k_point_ev": 1.39}, "mean_of_all_stacks": {"electron_barrier_ev": 3.303, "hole_barrier_ev": 3.077, "percent_with_a_gap": 100.0}, "partly_crystallised": false, "strongest_bragg_peak_of_the_cations": 0.163, "mean_atom_of_the_channel_faces": {"bonds_to_insulator_anions": 2.188, "bonds_to_insulator_cations": 0.0, "bonds_along_the_face": 0.0, "share_with_under_four_bonds": 0.0}, "largest_force_left_ev_angstrom": 0.223, "quench_ps": 13.8, "structure_from_learned_potential": {"lattice_angstrom": [[11.782, 0.0, 0.0], [0.0, 11.782, 0.0], [0.0, 0.0, 31.679]], "sites_fractional": [["Ga", 0.0072, 0.9827, 0.4555], ["In", 0.2081, 0.2491, 0.4676], ["Ga", 0.9681, 0.4776, 0.4676], ["In", 0.282, 0.754, 0.4769], ["Ga", 0.4713, 0.0089, 0.4586], ["In", 0.7679, 0.239, 0.4665], ["Ga", 0.5456, 0.5175, 0.4675], ["In", 0.7735, 0.8137, 0.4755], ["As", 0.0978, 0.3803, 0.4172], ["As", 0.3705, 0.1504, 0.4175], ["As", 0.1256, 0.8476, 0.4174], ["As", 0.3928, 0.6192, 0.4237], ["As", 0.6288, 0.3698, 0.4208], ["As", 0.8899, 0.1175, 0.4151], ["As", 0.6094, 0.8828, 0.4211], ["As", 0.8757, 0.64, 0.4274], ["Ga", 0.9977, 0.2482, 0.3697], ["In", 0.2468, 0.998, 0.3738], ["Ga", 0.9975, 0.7421, 0.3731], ["In", 0.2519, 0.5025, 0.3742], ["Ga", 0.5019, 0.2567, 0.3724], ["In", 0.7444, 0.9972, 0.3712], ["Ga", 0.5007, 0.7485, 0.3739], ["In", 0.7547, 0.5075, 0.3744], ["As", 0.1151, 0.125, 0.3254], ["As", 0.385, 0.375, 0.3254], ["As", 0.1151, 0.625, 0.3254], ["As", 0.385, 0.875, 0.3254], ["As", 0.6151, 0.125, 0.3254], ["As", 0.885, 0.375, 0.3254], ["As", 0.6151, 0.625, 0.3254], ["As", 0.885, 0.875, 0.3254], ["Ga", 0.0, 0.0, 0.2789], ["In", 0.25, 0.25, 0.2789], ["Ga", 0.0, 0.5, 0.2789], ["In", 0.25, 0.75, 0.2789], ["Ga", 0.5, 0.0, 0.2789], ["In", 0.75, 0.25, 0.2789], ["Ga", 0.5, 0.5, 0.2789], ["In", 0.75, 0.75, 0.2789], ["As", 0.1151, 0.375, 0.2324], ["As", 0.385, 0.125, 0.2324], ["As", 0.1151, 0.875, 0.2324], ["As", 0.385, 0.625, 0.2324], ["As", 0.6151, 0.375, 0.2324], ["As", 0.885, 0.125, 0.2324], ["As", 0.6151, 0.875, 0.2324], ["As", 0.885, 0.625, 0.2324], ["Ga", 0.0, 0.25, 0.186], ["In", 0.25, 0.0, 0.186], ["Ga", 0.0, 0.75, 0.186], ["In", 0.25, 0.5, 0.186], ["Ga", 0.5, 0.25, 0.186], ["In", 0.75, 0.0, 0.186], ["Ga", 0.5, 0.75, 0.186], ["In", 0.75, 0.5, 0.186], ["As", 0.1151, 0.125, 0.1395], ["As", 0.385, 0.375, 0.1395], ["As", 0.1151, 0.625, 0.1395], ["As", 0.385, 0.875, 0.1395], ["As", 0.6151, 0.125, 0.1395], ["As", 0.885, 0.375, 0.1395], ["As", 0.6151, 0.625, 0.1395], ["As", 0.885, 0.875, 0.1395], ["Ga", 0.0016, 0.0004, 0.0928], ["In", 0.2497, 0.2505, 0.0931], ["Ga", 0.0028, 0.5068, 0.0908], ["In", 0.2516, 0.7485, 0.0894], ["Ga", 0.4987, 0.9977, 0.0938], ["In", 0.749, 0.2526, 0.0933], ["Ga", 0.5065, 0.4971, 0.0942], ["In", 0.7512, 0.7483, 0.0896], ["As", 0.1266, 0.3841, 0.0448], ["As", 0.3873, 0.1233, 0.0474], ["As", 0.1235, 0.8927, 0.0432], ["As", 0.3918, 0.6075, 0.046], ["As", 0.627, 0.3859, 0.0447], ["As", 0.8862, 0.1292, 0.0481], ["As", 0.6056, 0.875, 0.0445], ["As", 0.894, 0.6316, 0.0401], ["Ga", 0.9936, 0.2688, 0.0044], ["In", 0.2236, 0.054, 0.9954], ["Ga", 0.0069, 0.7744, 0.9961], ["In", 0.3067, 0.4445, 0.9965], ["Ga", 0.5208, 0.2394, 0.0064], ["In", 0.737, 0.0175, 0.0043], ["Ga", 0.4791, 0.7519, 0.0001], ["In", 0.7746, 0.4902, 0.9929], ["O", 0.5051, 0.9326, 0.8373], ["Hf", 0.5404, 0.094, 0.8333], ["Hf", 0.3707, 0.524, 0.7053], ["O", 0.2938, 0.8823, 0.8508], ["Si", 0.6213, 0.3883, 0.5504], ["Hf", 0.2513, 0.7095, 0.9309], ["Hf", 0.7859, 0.8955, 0.6648], ["O", 0.643, 0.7771, 0.6653], ["O", 0.1229, 0.0371, 0.7081], ["O", 0.6262, 0.6414, 0.4871], ["Hf", 0.8463, 0.3607, 0.7017], ["O", 0.0422, 0.1728, 0.7749], ["O", 0.7298, 0.5038, 0.6879], ["O", 0.0424, 0.5193, 0.5151], ["O", 0.745, 0.3072, 0.6504], ["Hf", 0.8837, 0.3907, 0.9068], ["O", 0.8877, 0.3531, 0.493], ["O", 0.0127, 0.4065, 0.5935], ["O", 0.7123, 0.3051, 0.9071], ["O", 0.4095, 0.3067, 0.97], ["Hf", 0.1312, 0.7931, 0.5745], ["O", 0.2695, 0.093, 0.9331], ["Hf", 0.3816, 0.3661, 0.6037], ["O", 0.1172, 0.631, 0.6024], ["Si", 0.7787, 0.8032, 0.8558], ["Hf", 0.4345, 0.069, 0.6291], ["O", 0.8295, 0.1913, 0.5867], ["Hf", 0.4052, 0.335, 0.8208], ["O", 0.1675, 0.872, 0.5178], ["O", 0.274, 0.0307, 0.6494], ["O", 0.554, 0.6592, 0.5731], ["O", 0.6676, 0.7796, 0.8852], ["O", 0.3571, 0.2023, 0.5949], ["O", 0.2057, 0.0181, 0.7865], ["O", 0.6898, 0.6051, 0.7745], ["O", 0.3399, 0.8737, 0.7676], ["O", 0.6085, 0.3114, 0.7199], ["O", 0.7521, 0.4198, 0.5588], ["O", 0.6246, 0.2627, 0.5266], ["O", 0.031, 0.466, 0.8927], ["O", 0.7937, 0.9832, 0.6078], ["O", 0.9084, 0.9352, 0.4987], ["Hf", 0.6393, 0.4468, 0.7617], ["O", 0.4445, 0.772, 0.8963], ["Hf", 0.2878, 0.9955, 0.7128], ["O", 0.285, 0.7855, 0.6002], ["O", 0.2249, 0.304, 0.9059], ["O", 0.5946, 0.1062, 0.5847], ["Hf", 0.094, 0.1522, 0.9109], ["O", 0.4236, 0.404, 0.6619], ["O", 0.1404, 0.1401, 0.8504], ["Hf", 0.9495, 0.1073, 0.7289], ["O", 0.0867, 0.1561, 0.6222], ["O", 0.5615, 0.4203, 0.8156], ["Si", 0.2368, 0.8913, 0.8041], ["O", 0.6946, 0.1134, 0.8527], ["O", 0.7959, 0.027, 0.9394], ["O", 0.5572, 0.5851, 0.8889], ["O", 0.7544, 0.5036, 0.9289], ["Hf", 0.3831, 0.6701, 0.5718], ["O", 0.3443, 0.7849, 0.9735], ["O", 0.1067, 0.834, 0.6368], ["O", 0.5097, 0.2045, 0.7842], ["O", 0.3827, 0.182, 0.8481], ["O", 0.4316, 0.7292, 0.8156], ["O", 0.0254, 0.9482, 0.5801], ["Hf", 0.604, 0.3987, 0.6654], ["O", 0.3664, 0.1624, 0.7215], ["O", 0.3332, 0.5076, 0.5731], ["O", 0.8775, 0.6369, 0.7414], ["Hf", 0.194, 0.4627, 0.8893], ["O", 0.75, 0.0953, 0.5163], ["O", 0.9525, 0.2377, 0.9018], ["Hf", 0.6863, 0.144, 0.9139], ["O", 0.1544, 0.7855, 0.7982], ["O", 0.7943, 0.4543, 0.8492], ["Si", 0.5697, 0.7085, 0.9092], ["Hf", 0.8987, 0.3282, 0.5584], ["O", 0.2985, 0.8325, 0.6906], ["Hf", 0.1008, 0.3959, 0.6617], ["Hf", 0.7094, 0.6768, 0.7162], ["Si", 0.1532, 0.1461, 0.8013], ["O", 0.4691, 0.3573, 0.8818], ["O", 0.8576, 0.7223, 0.6723], ["O", 0.4764, 0.9118, 0.6173], ["Hf", 0.7108, 0.1401, 0.6312], ["O", 0.248, 0.2416, 0.7842], ["O", 0.8676, 0.8741, 0.8844], ["Si", 0.2961, 0.2761, 0.7368], ["O", 0.7458, 0.8464, 0.7319], ["Hf", 0.8653, 0.5595, 0.8024], ["Hf", 0.5578, 0.1352, 0.725], ["Si", 0.7456, 0.9405, 0.7708], ["Si", 0.6221, 0.1241, 0.5345], ["O", 0.8404, 0.6908, 0.8387], ["Hf", 0.8969, 0.0412, 0.5563], ["O", 0.4644, 0.992, 0.6946], ["O", 0.6751, 0.8184, 0.529], ["O", 0.7364, 0.8755, 0.8153], ["O", 0.2494, 0.0725, 0.5444], ["O", 0.2092, 0.6426, 0.87], ["Si", 0.9529, 0.6424, 0.6979], ["O", 0.2011, 0.3291, 0.5277], ["O", 0.0058, 0.1793, 0.5427], ["O", 0.4426, 0.7482, 0.5179], ["O", 0.9302, 0.991, 0.6762], ["O", 0.1398, 0.0688, 0.4746], ["O", 0.5217, 0.117, 0.9026], ["O", 0.9691, 0.5069, 0.6824], ["O", 0.8969, 0.859, 0.9698], ["Si", 0.9015, 0.9376, 0.9277], ["O", 0.5258, 0.0673, 0.5069], ["O", 0.9921, 0.286, 0.6866], ["O", 0.2074, 0.3627, 0.6103], ["Hf", 0.2062, 0.7075, 0.6609], ["O", 0.039, 0.557, 0.8011], ["O", 0.21, 0.3174, 0.7016], ["Si", 0.582, 0.7181, 0.5274], ["O", 0.2284, 0.6642, 0.5332], ["O", 0.5325, 0.4551, 0.5207], ["O", 0.2713, 0.4563, 0.8302], ["O", 0.5808, 0.709, 0.9594], ["O", 0.5104, 0.7565, 0.7327], ["O", 0.8654, 0.0039, 0.7656], ["O", 0.0204, 0.0014, 0.9204], ["O", 0.6343, 0.0274, 0.7676], ["O", 0.0972, 0.1788, 0.9764], ["Si", 0.4249, 0.8321, 0.8509], ["O", 0.2678, 0.5403, 0.941], ["Si", 0.2256, 0.9922, 0.505], ["Hf", 0.3782, 0.2156, 0.9127], ["O", 0.3929, 0.6574, 0.6577], ["Hf", 0.1493, 0.4993, 0.561], ["O", 0.8161, 0.2035, 0.7219], ["O", 0.3205, 0.6394, 0.7552], ["O", 0.5464, 0.1838, 0.6582], ["O", 0.374, 0.3868, 0.7507], ["O", 0.63, 0.1526, 0.9787], ["Hf", 0.0854, 0.003, 0.646], ["Hf", 0.1707, 0.204, 0.5724], ["O", 0.6935, 0.0331, 0.6808], ["O", 0.5591, 0.3808, 0.5975], ["O", 0.0762, 0.6977, 0.7018], ["O", 0.8089, 0.416, 0.7623], ["Hf", 0.4759, 0.8163, 0.6688], ["O", 0.5412, 0.5288, 0.7146], ["O", 0.902, 0.3661, 0.9727], ["Si", 0.4082, 0.7478, 0.7655], ["Hf", 0.188, 0.6189, 0.8081], ["Hf", 0.6332, 0.4412, 0.8789], ["O", 0.2147, 0.5321, 0.6767], ["O", 0.3349, 0.9414, 0.4785], ["O", 0.1054, 0.7306, 0.9544]]}, "structure_after_r2scan": {"lattice_angstrom": [[11.782, 0.0, 0.0], [0.0, 11.782, 0.0], [0.0, 0.0, 31.679]], "sites_fractional": [["Ga", 0.0128, 0.9838, 0.4567], ["In", 0.2282, 0.2449, 0.4668], ["Ga", 0.9651, 0.4646, 0.4675], ["In", 0.2704, 0.747, 0.4814], ["Ga", 0.4707, 0.9996, 0.4584], ["In", 0.7573, 0.233, 0.4639], ["Ga", 0.5246, 0.5041, 0.47], ["In", 0.7783, 0.8175, 0.4758], ["As", 0.1026, 0.3728, 0.4188], ["As", 0.3751, 0.1417, 0.4156], ["As", 0.1257, 0.8462, 0.4177], ["As", 0.384, 0.6172, 0.4259], ["As", 0.6188, 0.3671, 0.4209], ["As", 0.8904, 0.1149, 0.4155], ["As", 0.6104, 0.8762, 0.4213], ["As", 0.8788, 0.6367, 0.4293], ["Ga", 0.9975, 0.2469, 0.3703], ["In", 0.2446, 0.9951, 0.3734], ["Ga", 0.9964, 0.7418, 0.3734], ["In", 0.249, 0.5005, 0.3747], ["Ga", 0.5012, 0.2541, 0.3711], ["In", 0.7436, 0.9951, 0.3715], ["Ga", 0.4981, 0.7446, 0.3747], ["In", 0.7521, 0.5062, 0.3763], ["As", 0.1151, 0.125, 0.3254], ["As", 0.385, 0.375, 0.3254], ["As", 0.1151, 0.625, 0.3254], ["As", 0.385, 0.875, 0.3254], ["As", 0.6151, 0.125, 0.3254], ["As", 0.885, 0.375, 0.3254], ["As", 0.6151, 0.625, 0.3254], ["As", 0.885, 0.875, 0.3254], ["Ga", 0.0, 0.0, 0.2789], ["In", 0.25, 0.25, 0.2789], ["Ga", 0.0, 0.5, 0.2789], ["In", 0.25, 0.75, 0.2789], ["Ga", 0.5, 0.0, 0.2789], ["In", 0.75, 0.25, 0.2789], ["Ga", 0.5, 0.5, 0.2789], ["In", 0.75, 0.75, 0.2789], ["As", 0.1151, 0.375, 0.2324], ["As", 0.385, 0.125, 0.2324], ["As", 0.1151, 0.875, 0.2324], ["As", 0.385, 0.625, 0.2324], ["As", 0.6151, 0.375, 0.2324], ["As", 0.885, 0.125, 0.2324], ["As", 0.6151, 0.875, 0.2324], ["As", 0.885, 0.625, 0.2324], ["Ga", 0.0, 0.25, 0.186], ["In", 0.25, 0.0, 0.186], ["Ga", 0.0, 0.75, 0.186], ["In", 0.25, 0.5, 0.186], ["Ga", 0.5, 0.25, 0.186], ["In", 0.75, 0.0, 0.186], ["Ga", 0.5, 0.75, 0.186], ["In", 0.75, 0.5, 0.186], ["As", 0.1151, 0.125, 0.1395], ["As", 0.385, 0.375, 0.1395], ["As", 0.1151, 0.625, 0.1395], ["As", 0.385, 0.875, 0.1395], ["As", 0.6151, 0.125, 0.1395], ["As", 0.885, 0.375, 0.1395], ["As", 0.6151, 0.625, 0.1395], ["As", 0.885, 0.875, 0.1395], ["Ga", 0.0021, 0.999, 0.0925], ["In", 0.2501, 0.25, 0.0929], ["Ga", 0.003, 0.5054, 0.0905], ["In", 0.2517, 0.7472, 0.0892], ["Ga", 0.4995, 0.9964, 0.0932], ["In", 0.7497, 0.2513, 0.0929], ["Ga", 0.5061, 0.4967, 0.0935], ["In", 0.7512, 0.7475, 0.089], ["As", 0.1256, 0.382, 0.0442], ["As", 0.3857, 0.1204, 0.0471], ["As", 0.1229, 0.8888, 0.0428], ["As", 0.389, 0.6054, 0.045], ["As", 0.6253, 0.3832, 0.0441], ["As", 0.8852, 0.1257, 0.0475], ["As", 0.6035, 0.8715, 0.0432], ["As", 0.8933, 0.6281, 0.0398], ["Ga", 0.993, 0.2643, 0.0035], ["In", 0.2226, 0.0488, 0.9951], ["Ga", 0.0063, 0.7693, 0.9956], ["In", 0.3062, 0.4392, 0.9954], ["Ga", 0.5194, 0.236, 0.0057], ["In", 0.7346, 0.0153, 0.0036], ["Ga", 0.4753, 0.7478, 0.9977], ["In", 0.7746, 0.4844, 0.9922], ["O", 0.4986, 0.9199, 0.8337], ["Hf", 0.5354, 0.0822, 0.8321], ["Hf", 0.3441, 0.486, 0.7006], ["O", 0.2879, 0.8696, 0.8478], ["Si", 0.62, 0.3774, 0.5491], ["Hf", 0.247, 0.7022, 0.9284], ["Hf", 0.7873, 0.8995, 0.6629], ["O", 0.6443, 0.7832, 0.6638], ["O", 0.1225, 0.0431, 0.7071], ["O", 0.6133, 0.6205, 0.4888], ["Hf", 0.8379, 0.3607, 0.7005], ["O", 0.0327, 0.1661, 0.7769], ["O", 0.7109, 0.5008, 0.6886], ["O", 0.0181, 0.4684, 0.5229], ["O", 0.7389, 0.3081, 0.6494], ["Hf", 0.8815, 0.383, 0.9055], ["O", 0.8728, 0.3462, 0.4889], ["O", 0.9995, 0.4118, 0.6005], ["O", 0.7109, 0.2965, 0.9047], ["O", 0.4081, 0.3012, 0.969], ["Hf", 0.1123, 0.8003, 0.5723], ["O", 0.2683, 0.0851, 0.933], ["Hf", 0.3792, 0.3725, 0.5846], ["O", 0.0914, 0.643, 0.6039], ["Si", 0.7759, 0.7959, 0.8538], ["Hf", 0.4298, 0.07, 0.6263], ["O", 0.8252, 0.1994, 0.5829], ["Hf", 0.4057, 0.3277, 0.8201], ["O", 0.1608, 0.8754, 0.5165], ["O", 0.2714, 0.0305, 0.6483], ["O", 0.5631, 0.6529, 0.5741], ["O", 0.6617, 0.7728, 0.8817], ["O", 0.3556, 0.2068, 0.5953], ["O", 0.1969, 0.006, 0.7854], ["O", 0.6785, 0.6057, 0.7699], ["O", 0.3294, 0.8596, 0.7645], ["O", 0.5999, 0.3045, 0.7186], ["O", 0.7465, 0.4234, 0.5547], ["O", 0.6305, 0.2553, 0.5233], ["O", 0.0298, 0.4577, 0.8929], ["O", 0.7961, 0.9882, 0.6057], ["O", 0.9127, 0.9357, 0.4998], ["Hf", 0.6245, 0.4494, 0.7569], ["O", 0.4391, 0.7601, 0.8924], ["Hf", 0.2843, 0.9913, 0.7114], ["O", 0.2668, 0.7889, 0.5925], ["O", 0.2227, 0.2954, 0.9052], ["O", 0.5923, 0.1035, 0.5832], ["Hf", 0.0914, 0.1445, 0.9104], ["O", 0.4112, 0.4108, 0.6479], ["O", 0.1384, 0.1279, 0.8503], ["Hf", 0.946, 0.1117, 0.7274], ["O", 0.0975, 0.1768, 0.6251], ["O", 0.5611, 0.4144, 0.8135], ["Si", 0.2282, 0.8781, 0.8014], ["O", 0.6895, 0.1032, 0.8515], ["O", 0.7914, 0.0188, 0.9382], ["O", 0.5567, 0.5756, 0.8885], ["O", 0.7529, 0.4944, 0.9282], ["Hf", 0.3968, 0.6805, 0.5822], ["O", 0.3406, 0.7776, 0.9709], ["O", 0.0985, 0.8432, 0.6365], ["O", 0.5051, 0.1931, 0.7834], ["O", 0.3797, 0.1751, 0.8473], ["O", 0.4203, 0.7145, 0.8116], ["O", 0.0273, 0.9679, 0.5798], ["Hf", 0.5857, 0.3892, 0.663], ["O", 0.3609, 0.1569, 0.7197], ["O", 0.3186, 0.5351, 0.5704], ["O", 0.875, 0.6333, 0.7398], ["Hf", 0.1918, 0.4543, 0.8882], ["O", 0.7462, 0.081, 0.5155], ["O", 0.95, 0.2292, 0.9026], ["Hf", 0.6825, 0.136, 0.9121], ["O", 0.1467, 0.7712, 0.7966], ["O", 0.7956, 0.4466, 0.8482], ["Si", 0.5654, 0.7018, 0.9064], ["Hf", 0.9023, 0.3429, 0.5548], ["O", 0.2952, 0.8309, 0.6877], ["Hf", 0.091, 0.3891, 0.6568], ["Hf", 0.7123, 0.6785, 0.7132], ["Si", 0.1456, 0.1337, 0.8009], ["O", 0.4703, 0.3484, 0.8808], ["O", 0.8572, 0.7204, 0.6706], ["O", 0.4659, 0.9076, 0.6149], ["Hf", 0.7091, 0.1439, 0.629], ["O", 0.2388, 0.2284, 0.7826], ["O", 0.8639, 0.8613, 0.8847], ["Si", 0.2926, 0.2667, 0.7373], ["O", 0.7476, 0.8462, 0.7304], ["Hf", 0.8605, 0.5502, 0.8], ["Hf", 0.5578, 0.1307, 0.7237], ["Si", 0.7464, 0.9387, 0.7696], ["Si", 0.6204, 0.1167, 0.533], ["O", 0.8341, 0.6825, 0.8359], ["Hf", 0.8943, 0.0526, 0.5551], ["O", 0.4617, 0.9897, 0.6932], ["O", 0.6706, 0.8075, 0.526], ["O", 0.7394, 0.8739, 0.8142], ["O", 0.251, 0.0647, 0.5478], ["O", 0.204, 0.632, 0.8681], ["Si", 0.9513, 0.6393, 0.6962], ["O", 0.2501, 0.3166, 0.527], ["O", 0.0107, 0.1951, 0.5429], ["O", 0.4369, 0.7407, 0.5214], ["O", 0.9293, 0.0007, 0.6742], ["O", 0.1453, 0.0723, 0.4763], ["O", 0.5182, 0.1061, 0.9019], ["O", 0.9641, 0.5035, 0.6817], ["O", 0.895, 0.8543, 0.9703], ["Si", 0.8976, 0.9292, 0.9272], ["O", 0.5201, 0.0648, 0.5063], ["O", 0.9923, 0.2865, 0.6912], ["O", 0.205, 0.3732, 0.6025], ["Hf", 0.1974, 0.7128, 0.6579], ["O", 0.0334, 0.544, 0.7997], ["O", 0.2244, 0.337, 0.7012], ["Si", 0.5773, 0.7072, 0.5266], ["O", 0.1624, 0.6623, 0.5275], ["O", 0.5084, 0.4333, 0.5248], ["O", 0.2681, 0.4456, 0.829], ["O", 0.5768, 0.7084, 0.9567], ["O", 0.5015, 0.7462, 0.7298], ["O", 0.8637, 0.0053, 0.7636], ["O", 0.0163, 0.9943, 0.9202], ["O", 0.633, 0.0215, 0.7662], ["O", 0.0963, 0.1725, 0.9763], ["Si", 0.4183, 0.8184, 0.8466], ["O", 0.2653, 0.5337, 0.94], ["Si", 0.2286, 0.9915, 0.5062], ["Hf", 0.3761, 0.2069, 0.9117], ["O", 0.3931, 0.6715, 0.6473], ["Hf", 0.1358, 0.5195, 0.5649], ["O", 0.8087, 0.2036, 0.7203], ["O", 0.3094, 0.6235, 0.7502], ["O", 0.5434, 0.1815, 0.6568], ["O", 0.3744, 0.3725, 0.7526], ["O", 0.628, 0.149, 0.9779], ["Hf", 0.0865, 0.0142, 0.6443], ["Hf", 0.1745, 0.206, 0.5707], ["O", 0.6918, 0.0334, 0.6783], ["O", 0.5595, 0.3605, 0.5953], ["O", 0.0737, 0.6959, 0.7009], ["O", 0.7964, 0.4154, 0.7602], ["Hf", 0.4765, 0.8195, 0.6684], ["O", 0.5122, 0.5081, 0.7101], ["O", 0.9007, 0.3615, 0.9723], ["Si", 0.3962, 0.7316, 0.7609], ["Hf", 0.1833, 0.6057, 0.8059], ["Hf", 0.6323, 0.4327, 0.8764], ["O", 0.2043, 0.5341, 0.6679], ["O", 0.3354, 0.9363, 0.48], ["O", 0.1032, 0.7238, 0.9536]]}, "definitions": "The barrier for holes is the channel's valence edge less the insulator's, and that for electrons is the insulator's conduction edge less the channel's. By our own rule, the glass's valence edge passes over one filled level for every 20 anions, which in oxides usually puts it 0.2 to 0.7 eV under the highest, and with nitrogen can put it further. Its conduction edge passes over up to as many empty levels that are spread over fewer than ten atoms.", "run_times": ["r²SCAN and HSE06 on the channel's crystal in our DFT code (8 atoms): 279 s on 16 vCPUs (AMD EPYC).", "melt, quench and vibrations of the glass with PET-MAD, 6 runs (102 atoms): 1,969 to 2,621 s each on 4 vCPUs (AMD EPYC).", "r²SCAN relaxation of the glass in our DFT code, 6 runs (102 atoms): 174 to 953 s each on 16 vCPUs (AMD EPYC, Intel Xeon).", "levels of the glass in our DFT code, once with HSE06 and twice with dielectric-dependent PBE0, 6 runs (102 atoms): 341 to 704 s each on 16 vCPUs (AMD EPYC, Intel Xeon).", "melt and quench of the insulator on the channel with PET-MAD, 10 runs (241 atoms): 587 to 2,357 s each on 16 vCPUs (AMD EPYC, Intel Xeon).", "r²SCAN relaxation of the stack in our DFT code, 10 runs (241 atoms): 244 to 782 s each on 16 vCPUs (AMD EPYC, Intel Xeon)."]}